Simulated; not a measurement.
{"series": "the vacancy at site 74 in a stack of amorphous Al₂O₃ on amorphous InGaZnO₄, and in stacks made from the same glass, by the channel's share of In among In and Ga", "what_changes": "the channel's share of In among In and Ga, and with it the glass's own bonds and built-in field, as it rearranged when its cations were replaced. So a change between members is partly an accident of this small cell, and needn't have the sign of the mean over a film", "about": "These values are gathered from the members' own records, and the series may have further members that aren't given here. A pair of members is compared in the methods that have both. The methods disagree on it if two put it in opposite orders, each by more than any stated margin, and it's otherwise too close to tell if one is within that margin. Signs are counted likewise. A percentage is null where the mean size is within the margin. Agreement between methods doesn't show that they're right.", "quantities": [{"quantity": "the level +2/+1, in eV over the valence edge that each member names", "methods_and_checks": ["Plane-wave PAW DFT, with waves that fade out about a cutoff of 510 eV and end at 561, the one k-point (¼, ¼, ¼) and 0.01 eV of Gaussian smearing. The meta-GGA r²SCAN and the screened hybrid HSE06 each relaxed all the atoms, at a fixed lattice. Each cell is a periodic stack of 200 to 350 atoms or so, and a charge's images are corrected for in a model of layered dielectrics. Each charge has the lowest form that a search found near that site with the charge kept at the defect. Where a level lies outside the stack's gap, one of its charges is only metastable, and may lie several eV over a form that gives its carrier to the bands. A layer's band edges are calculated apart, in the same functional on a k-mesh, and lined up by the potential at its inner atoms. They are the bulk material's, and lack a thin layer's confinement, though a monolayer's are those of the lone sheet. A crystal's have r²SCAN's shift from spin–orbit coupling, which nothing else has, and a glass's lie in the tails of its bands. Against 10 measured levels of dangling bonds at Si and SiC under SiO₂, HSE06 was 0.58 eV off on average (28% of the gap). That failed our check, as it did no better between like cases than predicting no change. On Si its +1/0 levels were on average 0.31 eV too low (28%), and its 0/−1 levels 0.13 eV too high (12%). On SiC those of a C adatom over a second-layer C, which may not be the measured centre, were 2.01 eV too high (62%). Against 46 measured levels of main-group defects in bulk crystals, placed in the middle of such stacks' channels, HSE06 gave a value for 43, and was 0.13 eV off on average (7% of the gap). That missed our marks, but beat predicting no change between like cases. Against 24 measured levels of transition metals placed likewise, HSE06 was 0.18 eV off on average (13% of the gap). That passed our check. Against 9 measured levels in insulators, which are less surely assigned, HSE06 gave a value for 7, and was 0.54 eV off on average (8% of the insulator's calculated gap), mostly too low. That missed our marks, but beat predicting no change between like cases. Against 36 measured valence offsets at insulators, HSE06 was 0.73 eV off on average (36% of their size), mostly too low. That missed our marks, but beat predicting no change between like cases. HSE06's isotropic hyperfine couplings were a median of 22% from 9 measured ones. That missed our marks, but beat predicting no change between like cases. No vacancy was annealed. An ionic glass can close up around an ionised one, so charge +2 may reach lower forms, which would raise its levels. In two bulk cells of amorphous IGZO, anneals gained 0.5 to 0.9 eV, though much of that may have been the glass's own ageing."], "members": [{"member": "25%: a vacancy of O, 2.6 Å into the amorphous InGa₃Zn₂O₈ from interface 1, amorphous InGa₃Zn₂O₈ under amorphous Al₂O₃ (at O74, which was bonded to two Zn and one Ga), from the valence edge of amorphous InGa₃Zn₂O₈", "note": "In HSE06 these two charges are never the lowest together. In charge +2 and +1 the atoms ended in different forms in HSE06 and r²SCAN, so part of their difference is one of structure. In HSE06's charge +2 the stack has rebonded well beyond the defect, and an atom over 5 Å away has moved by over 1 Å. Its energy and levels include that rearrangement. In a cell of twice the area, charge +2 relaxed to other bonds, which is part of its change there.", "HSE06": 3.01, "HISS": 3.58, "TASK": 2.72, "r²SCAN": 2.12}, {"member": "50%: a vacancy of O, 2.4 Å into the amorphous InGaZnO₄ from interface 1, amorphous InGaZnO₄ under amorphous Al₂O₃ (at O74, which was bonded to two Ga and one Zn), from the valence edge of amorphous InGaZnO₄", "note": "In HSE06 these two charges are never the lowest together. In r²SCAN charge +2 lies 0.78 eV lower, by its relaxation alone, once the defect has moved to a site nearby, which isn't counted here. A cell of twice the area moves HSE06's energy of charge +2 by +0.18 eV, so the values aren't converged to better than that.", "HSE06": 2.96, "HISS": 3.58, "TASK": 2.25, "r²SCAN": 2.03}, {"member": "75%: a vacancy of O, 2.6 Å into the amorphous In₃GaZn₂O₈ from interface 1, amorphous In₃GaZn₂O₈ under amorphous Al₂O₃ (at O74, which was bonded to three In and one Zn), from the valence edge of amorphous In₃GaZn₂O₈", "note": "In HSE06 these two charges are never the lowest together. In HSE06's charge +2 every held start rebonded, so that the defect left the site at which it was made, or spread into the glass. A level to a charge that stayed includes that rearrangement, which needn't be undone when the carrier returns. A cell of twice the area moves HSE06's energy of charge +2 by +0.24 eV, so the values aren't converged to better than that.", "HSE06": 2.19, "HISS": 2.74, "TASK": 1.24, "r²SCAN": 1.24}], "agreement": {"margin": 0.05, "HISS against HSE06": {"on_each_member's_sign": {"agree": 3, "disagree": 0}, "on_each_pair's_order": {"agree": 2, "disagree": 0, "too_close_to_tell": 1}, "mean_difference": 0.58, "mean_absolute_difference_as_percent_of_the_mean_size": 21.3, "mean_absolute_difference_in_changes_between_members_as_percent_of_their_mean_size": 8.5}, "TASK against HSE06": {"on_each_member's_sign": {"agree": 3, "disagree": 0}, "on_each_pair's_order": {"agree": 2, "disagree": 0, "too_close_to_tell": 1}, "mean_difference": -0.65, "mean_absolute_difference_as_percent_of_the_mean_size": 23.9, "mean_absolute_difference_in_changes_between_members_as_percent_of_their_mean_size": 80.5}, "r²SCAN against HSE06": {"on_each_member's_sign": {"agree": 3, "disagree": 0}, "on_each_pair's_order": {"agree": 2, "disagree": 0, "too_close_to_tell": 1}, "mean_difference": -0.923, "mean_absolute_difference_as_percent_of_the_mean_size": 33.9, "mean_absolute_difference_in_changes_between_members_as_percent_of_their_mean_size": 7.3}}}, {"quantity": "the level +2/0, in eV over the valence edge that each member names", "methods_and_checks": ["Plane-wave PAW DFT, with waves that fade out about a cutoff of 510 eV and end at 561, the one k-point (¼, ¼, ¼) and 0.01 eV of Gaussian smearing. The meta-GGA r²SCAN and the screened hybrid HSE06 each relaxed all the atoms, at a fixed lattice. Each cell is a periodic stack of 200 to 350 atoms or so, and a charge's images are corrected for in a model of layered dielectrics. Each charge has the lowest form that a search found near that site with the charge kept at the defect. Where a level lies outside the stack's gap, one of its charges is only metastable, and may lie several eV over a form that gives its carrier to the bands. A layer's band edges are calculated apart, in the same functional on a k-mesh, and lined up by the potential at its inner atoms. They are the bulk material's, and lack a thin layer's confinement, though a monolayer's are those of the lone sheet. A crystal's have r²SCAN's shift from spin–orbit coupling, which nothing else has, and a glass's lie in the tails of its bands. Against 10 measured levels of dangling bonds at Si and SiC under SiO₂, HSE06 was 0.58 eV off on average (28% of the gap). That failed our check, as it did no better between like cases than predicting no change. On Si its +1/0 levels were on average 0.31 eV too low (28%), and its 0/−1 levels 0.13 eV too high (12%). On SiC those of a C adatom over a second-layer C, which may not be the measured centre, were 2.01 eV too high (62%). Against 46 measured levels of main-group defects in bulk crystals, placed in the middle of such stacks' channels, HSE06 gave a value for 43, and was 0.13 eV off on average (7% of the gap). That missed our marks, but beat predicting no change between like cases. Against 24 measured levels of transition metals placed likewise, HSE06 was 0.18 eV off on average (13% of the gap). That passed our check. Against 9 measured levels in insulators, which are less surely assigned, HSE06 gave a value for 7, and was 0.54 eV off on average (8% of the insulator's calculated gap), mostly too low. That missed our marks, but beat predicting no change between like cases. Against 36 measured valence offsets at insulators, HSE06 was 0.73 eV off on average (36% of their size), mostly too low. That missed our marks, but beat predicting no change between like cases. HSE06's isotropic hyperfine couplings were a median of 22% from 9 measured ones. That missed our marks, but beat predicting no change between like cases. No vacancy was annealed. An ionic glass can close up around an ionised one, so charge +2 may reach lower forms, which would raise its levels. In two bulk cells of amorphous IGZO, anneals gained 0.5 to 0.9 eV, though much of that may have been the glass's own ageing."], "members": [{"member": "25%: a vacancy of O, 2.6 Å into the amorphous InGa₃Zn₂O₈ from interface 1, amorphous InGa₃Zn₂O₈ under amorphous Al₂O₃ (at O74, which was bonded to two Zn and one Ga), from the valence edge of amorphous InGa₃Zn₂O₈", "note": "In charge +2 and +1 the atoms ended in different forms in HSE06 and r²SCAN, so part of their difference is one of structure. In HSE06's charge +2 the stack has rebonded well beyond the defect, and an atom over 5 Å away has moved by over 1 Å. Its energy and levels include that rearrangement. In a cell of twice the area, charge +2 relaxed to other bonds, which is part of its change there.", "HSE06": 2.5, "HISS": 3.06, "TASK": 1.85, "r²SCAN": 1.62}, {"member": "50%: a vacancy of O, 2.4 Å into the amorphous InGaZnO₄ from interface 1, amorphous InGaZnO₄ under amorphous Al₂O₃ (at O74, which was bonded to two Ga and one Zn), from the valence edge of amorphous InGaZnO₄", "note": "In r²SCAN charge +2 lies 0.78 eV lower, by its relaxation alone, once the defect has moved to a site nearby, which isn't counted here. A cell of twice the area moves HSE06's energy of charge +2 by +0.18 eV, so the values aren't converged to better than that.", "HSE06": 2.66, "HISS": 3.25, "TASK": 1.87, "r²SCAN": 1.74}, {"member": "75%: a vacancy of O, 2.6 Å into the amorphous In₃GaZn₂O₈ from interface 1, amorphous In₃GaZn₂O₈ under amorphous Al₂O₃ (at O74, which was bonded to three In and one Zn), from the valence edge of amorphous In₃GaZn₂O₈", "note": "In HSE06's charge +2 every held start rebonded, so that the defect left the site at which it was made, or spread into the glass. A level to a charge that stayed includes that rearrangement, which needn't be undone when the carrier returns. A cell of twice the area moves HSE06's energy of charge +2 by +0.24 eV, so the values aren't converged to better than that.", "HSE06": 2.06, "HISS": 2.62, "TASK": 1.2, "r²SCAN": 1.14}], "agreement": {"margin": 0.05, "HISS against HSE06": {"on_each_member's_sign": {"agree": 3, "disagree": 0}, "on_each_pair's_order": {"agree": 3, "disagree": 0}, "mean_difference": 0.57, "mean_absolute_difference_as_percent_of_the_mean_size": 23.7, "mean_absolute_difference_in_changes_between_members_as_percent_of_their_mean_size": 5.0}, "TASK against HSE06": {"on_each_member's_sign": {"agree": 3, "disagree": 0}, "on_each_pair's_order": {"agree": 2, "disagree": 0, "too_close_to_tell": 1}, "mean_difference": -0.767, "mean_absolute_difference_as_percent_of_the_mean_size": 31.9, "mean_absolute_difference_in_changes_between_members_as_percent_of_their_mean_size": 35.0}, "r²SCAN against HSE06": {"on_each_member's_sign": {"agree": 3, "disagree": 0}, "on_each_pair's_order": {"agree": 3, "disagree": 0}, "mean_difference": -0.907, "mean_absolute_difference_as_percent_of_the_mean_size": 37.7, "mean_absolute_difference_in_changes_between_members_as_percent_of_their_mean_size": 6.7}}}, {"quantity": "the level +1/0, in eV over the valence edge that each member names", "methods_and_checks": ["Plane-wave PAW DFT, with waves that fade out about a cutoff of 510 eV and end at 561, the one k-point (¼, ¼, ¼) and 0.01 eV of Gaussian smearing. The meta-GGA r²SCAN and the screened hybrid HSE06 each relaxed all the atoms, at a fixed lattice. Each cell is a periodic stack of 200 to 350 atoms or so, and a charge's images are corrected for in a model of layered dielectrics. Each charge has the lowest form that a search found near that site with the charge kept at the defect. Where a level lies outside the stack's gap, one of its charges is only metastable, and may lie several eV over a form that gives its carrier to the bands. A layer's band edges are calculated apart, in the same functional on a k-mesh, and lined up by the potential at its inner atoms. They are the bulk material's, and lack a thin layer's confinement, though a monolayer's are those of the lone sheet. A crystal's have r²SCAN's shift from spin–orbit coupling, which nothing else has, and a glass's lie in the tails of its bands. Against 10 measured levels of dangling bonds at Si and SiC under SiO₂, HSE06 was 0.58 eV off on average (28% of the gap). That failed our check, as it did no better between like cases than predicting no change. On Si its +1/0 levels were on average 0.31 eV too low (28%), and its 0/−1 levels 0.13 eV too high (12%). On SiC those of a C adatom over a second-layer C, which may not be the measured centre, were 2.01 eV too high (62%). Against 46 measured levels of main-group defects in bulk crystals, placed in the middle of such stacks' channels, HSE06 gave a value for 43, and was 0.13 eV off on average (7% of the gap). That missed our marks, but beat predicting no change between like cases. Against 24 measured levels of transition metals placed likewise, HSE06 was 0.18 eV off on average (13% of the gap). That passed our check. Against 9 measured levels in insulators, which are less surely assigned, HSE06 gave a value for 7, and was 0.54 eV off on average (8% of the insulator's calculated gap), mostly too low. That missed our marks, but beat predicting no change between like cases. Against 36 measured valence offsets at insulators, HSE06 was 0.73 eV off on average (36% of their size), mostly too low. That missed our marks, but beat predicting no change between like cases. HSE06's isotropic hyperfine couplings were a median of 22% from 9 measured ones. That missed our marks, but beat predicting no change between like cases. No vacancy was annealed. An ionic glass can close up around an ionised one, so charge +2 may reach lower forms, which would raise its levels. In two bulk cells of amorphous IGZO, anneals gained 0.5 to 0.9 eV, though much of that may have been the glass's own ageing."], "members": [{"member": "25%: a vacancy of O, 2.6 Å into the amorphous InGa₃Zn₂O₈ from interface 1, amorphous InGa₃Zn₂O₈ under amorphous Al₂O₃ (at O74, which was bonded to two Zn and one Ga), from the valence edge of amorphous InGa₃Zn₂O₈", "note": "In HSE06 these two charges are never the lowest together. In charge +2 and +1 the atoms ended in different forms in HSE06 and r²SCAN, so part of their difference is one of structure. In HSE06's charge +2 the stack has rebonded well beyond the defect, and an atom over 5 Å away has moved by over 1 Å. Its energy and levels include that rearrangement. In a cell of twice the area, charge +2 relaxed to other bonds, which is part of its change there.", "HSE06": 1.99, "HISS": 2.54, "TASK": 0.99, "r²SCAN": 1.12}, {"member": "50%: a vacancy of O, 2.4 Å into the amorphous InGaZnO₄ from interface 1, amorphous InGaZnO₄ under amorphous Al₂O₃ (at O74, which was bonded to two Ga and one Zn), from the valence edge of amorphous InGaZnO₄", "note": "In HSE06 these two charges are never the lowest together. In r²SCAN charge +2 lies 0.78 eV lower, by its relaxation alone, once the defect has moved to a site nearby, which isn't counted here. A cell of twice the area moves HSE06's energy of charge +2 by +0.18 eV, so the values aren't converged to better than that.", "HSE06": 2.35, "HISS": 2.93, "TASK": 1.5, "r²SCAN": 1.46}, {"member": "75%: a vacancy of O, 2.6 Å into the amorphous In₃GaZn₂O₈ from interface 1, amorphous In₃GaZn₂O₈ under amorphous Al₂O₃ (at O74, which was bonded to three In and one Zn), from the valence edge of amorphous In₃GaZn₂O₈", "note": "In HSE06 these two charges are never the lowest together. In HSE06's charge +2 every held start rebonded, so that the defect left the site at which it was made, or spread into the glass. A level to a charge that stayed includes that rearrangement, which needn't be undone when the carrier returns. A cell of twice the area moves HSE06's energy of charge +2 by +0.24 eV, so the values aren't converged to better than that.", "HSE06": 1.92, "HISS": 2.5, "TASK": 1.16, "r²SCAN": 1.04}], "agreement": {"margin": 0.05, "HISS against HSE06": {"on_each_member's_sign": {"agree": 3, "disagree": 0}, "on_each_pair's_order": {"agree": 2, "disagree": 0, "too_close_to_tell": 1}, "mean_difference": 0.57, "mean_absolute_difference_as_percent_of_the_mean_size": 27.3, "mean_absolute_difference_in_changes_between_members_as_percent_of_their_mean_size": 7.0}, "TASK against HSE06": {"on_each_member's_sign": {"agree": 3, "disagree": 0}, "on_each_pair's_order": {"agree": 2, "disagree": 1}, "mean_difference": -0.87, "mean_absolute_difference_as_percent_of_the_mean_size": 41.7, "mean_absolute_difference_in_changes_between_members_as_percent_of_their_mean_size": 55.8}, "r²SCAN against HSE06": {"on_each_member's_sign": {"agree": 3, "disagree": 0}, "on_each_pair's_order": {"agree": 3, "disagree": 0}, "mean_difference": -0.88, "mean_absolute_difference_as_percent_of_the_mean_size": 42.2, "mean_absolute_difference_in_changes_between_members_as_percent_of_their_mean_size": 4.7}}}, {"quantity": "the formation energy of charge +2, in eV, with atoms exchanged with their elements and the Fermi level at the valence edge that each member names", "methods_and_checks": ["Plane-wave PAW DFT, with waves that fade out about a cutoff of 510 eV and end at 561, the one k-point (¼, ¼, ¼) and 0.01 eV of Gaussian smearing. The meta-GGA r²SCAN and the screened hybrid HSE06 each relaxed all the atoms, at a fixed lattice. Each cell is a periodic stack of 200 to 350 atoms or so, and a charge's images are corrected for in a model of layered dielectrics. Each charge has the lowest form that a search found near that site with the charge kept at the defect. Where a level lies outside the stack's gap, one of its charges is only metastable, and may lie several eV over a form that gives its carrier to the bands. A layer's band edges are calculated apart, in the same functional on a k-mesh, and lined up by the potential at its inner atoms. They are the bulk material's, and lack a thin layer's confinement, though a monolayer's are those of the lone sheet. A crystal's have r²SCAN's shift from spin–orbit coupling, which nothing else has, and a glass's lie in the tails of its bands. Against 10 measured levels of dangling bonds at Si and SiC under SiO₂, HSE06 was 0.58 eV off on average (28% of the gap). That failed our check, as it did no better between like cases than predicting no change. On Si its +1/0 levels were on average 0.31 eV too low (28%), and its 0/−1 levels 0.13 eV too high (12%). On SiC those of a C adatom over a second-layer C, which may not be the measured centre, were 2.01 eV too high (62%). Against 46 measured levels of main-group defects in bulk crystals, placed in the middle of such stacks' channels, HSE06 gave a value for 43, and was 0.13 eV off on average (7% of the gap). That missed our marks, but beat predicting no change between like cases. Against 24 measured levels of transition metals placed likewise, HSE06 was 0.18 eV off on average (13% of the gap). That passed our check. Against 9 measured levels in insulators, which are less surely assigned, HSE06 gave a value for 7, and was 0.54 eV off on average (8% of the insulator's calculated gap), mostly too low. That missed our marks, but beat predicting no change between like cases. Against 36 measured valence offsets at insulators, HSE06 was 0.73 eV off on average (36% of their size), mostly too low. That missed our marks, but beat predicting no change between like cases. HSE06's isotropic hyperfine couplings were a median of 22% from 9 measured ones. That missed our marks, but beat predicting no change between like cases. No vacancy was annealed. An ionic glass can close up around an ionised one, so charge +2 may reach lower forms, which would raise its levels. In two bulk cells of amorphous IGZO, anneals gained 0.5 to 0.9 eV, though much of that may have been the glass's own ageing."], "members": [{"member": "25%: a vacancy of O, 2.6 Å into the amorphous InGa₃Zn₂O₈ from interface 1, amorphous InGa₃Zn₂O₈ under amorphous Al₂O₃ (at O74, which was bonded to two Zn and one Ga), from the valence edge of amorphous InGa₃Zn₂O₈", "note": "In charge +2 and +1 the atoms ended in different forms in HSE06 and r²SCAN, so part of their difference is one of structure. In HSE06's charge +2 the stack has rebonded well beyond the defect, and an atom over 5 Å away has moved by over 1 Å. Its energy and levels include that rearrangement. In a cell of twice the area, charge +2 relaxed to other bonds, which is part of its change there.", "HSE06": -1.69, "HISS": -2.34, "r²SCAN": 0.22}, {"member": "50%: a vacancy of O, 2.4 Å into the amorphous InGaZnO₄ from interface 1, amorphous InGaZnO₄ under amorphous Al₂O₃ (at O74, which was bonded to two Ga and one Zn), from the valence edge of amorphous InGaZnO₄", "note": "In r²SCAN charge +2 lies 0.78 eV lower, by its relaxation alone, once the defect has moved to a site nearby, which isn't counted here. A cell of twice the area moves HSE06's energy of charge +2 by +0.18 eV, so the values aren't converged to better than that.", "HSE06": -1.43, "HISS": -2.29, "r²SCAN": 0.57}, {"member": "75%: a vacancy of O, 2.6 Å into the amorphous In₃GaZn₂O₈ from interface 1, amorphous In₃GaZn₂O₈ under amorphous Al₂O₃ (at O74, which was bonded to three In and one Zn), from the valence edge of amorphous In₃GaZn₂O₈", "note": "In HSE06's charge +2 every held start rebonded, so that the defect left the site at which it was made, or spread into the glass. A level to a charge that stayed includes that rearrangement, which needn't be undone when the carrier returns. A cell of twice the area moves HSE06's energy of charge +2 by +0.24 eV, so the values aren't converged to better than that.", "HSE06": -0.85, "HISS": -1.71, "r²SCAN": 1.27}], "agreement": {"margin": 0.05, "all methods": {"on_each_member's_sign": {"agree": 0, "disagree": 3}, "on_each_pair's_order": {"agree": 2, "disagree": 0, "too_close_to_tell": 1}}, "HISS against HSE06": {"on_each_member's_sign": {"agree": 3, "disagree": 0}, "on_each_pair's_order": {"agree": 2, "disagree": 0, "too_close_to_tell": 1}, "mean_difference": -0.79, "mean_absolute_difference_as_percent_of_the_mean_size": 59.7, "mean_absolute_difference_in_changes_between_members_as_percent_of_their_mean_size": 25.0}, "r²SCAN against HSE06": {"on_each_member's_sign": {"agree": 0, "disagree": 3}, "on_each_pair's_order": {"agree": 3, "disagree": 0}, "mean_difference": 2.01, "mean_absolute_difference_as_percent_of_the_mean_size": 151.9, "mean_absolute_difference_in_changes_between_members_as_percent_of_their_mean_size": 25.0}}}, {"quantity": "the formation energy of charge +1, in eV, with atoms exchanged with their elements and the Fermi level at the valence edge that each member names", "methods_and_checks": ["Plane-wave PAW DFT, with waves that fade out about a cutoff of 510 eV and end at 561, the one k-point (¼, ¼, ¼) and 0.01 eV of Gaussian smearing. The meta-GGA r²SCAN and the screened hybrid HSE06 each relaxed all the atoms, at a fixed lattice. Each cell is a periodic stack of 200 to 350 atoms or so, and a charge's images are corrected for in a model of layered dielectrics. Each charge has the lowest form that a search found near that site with the charge kept at the defect. Where a level lies outside the stack's gap, one of its charges is only metastable, and may lie several eV over a form that gives its carrier to the bands. A layer's band edges are calculated apart, in the same functional on a k-mesh, and lined up by the potential at its inner atoms. They are the bulk material's, and lack a thin layer's confinement, though a monolayer's are those of the lone sheet. A crystal's have r²SCAN's shift from spin–orbit coupling, which nothing else has, and a glass's lie in the tails of its bands. Against 10 measured levels of dangling bonds at Si and SiC under SiO₂, HSE06 was 0.58 eV off on average (28% of the gap). That failed our check, as it did no better between like cases than predicting no change. On Si its +1/0 levels were on average 0.31 eV too low (28%), and its 0/−1 levels 0.13 eV too high (12%). On SiC those of a C adatom over a second-layer C, which may not be the measured centre, were 2.01 eV too high (62%). Against 46 measured levels of main-group defects in bulk crystals, placed in the middle of such stacks' channels, HSE06 gave a value for 43, and was 0.13 eV off on average (7% of the gap). That missed our marks, but beat predicting no change between like cases. Against 24 measured levels of transition metals placed likewise, HSE06 was 0.18 eV off on average (13% of the gap). That passed our check. Against 9 measured levels in insulators, which are less surely assigned, HSE06 gave a value for 7, and was 0.54 eV off on average (8% of the insulator's calculated gap), mostly too low. That missed our marks, but beat predicting no change between like cases. Against 36 measured valence offsets at insulators, HSE06 was 0.73 eV off on average (36% of their size), mostly too low. That missed our marks, but beat predicting no change between like cases. HSE06's isotropic hyperfine couplings were a median of 22% from 9 measured ones. That missed our marks, but beat predicting no change between like cases. No vacancy was annealed. An ionic glass can close up around an ionised one, so charge +2 may reach lower forms, which would raise its levels. In two bulk cells of amorphous IGZO, anneals gained 0.5 to 0.9 eV, though much of that may have been the glass's own ageing."], "members": [{"member": "25%: a vacancy of O, 2.6 Å into the amorphous InGa₃Zn₂O₈ from interface 1, amorphous InGa₃Zn₂O₈ under amorphous Al₂O₃ (at O74, which was bonded to two Zn and one Ga), from the valence edge of amorphous InGa₃Zn₂O₈", "note": "In charge +2 and +1 the atoms ended in different forms in HSE06 and r²SCAN, so part of their difference is one of structure. In HSE06's charge +2 the stack has rebonded well beyond the defect, and an atom over 5 Å away has moved by over 1 Å. Its energy and levels include that rearrangement. In a cell of twice the area, charge +2 relaxed to other bonds, which is part of its change there.", "HSE06": 1.32, "HISS": 1.24, "r²SCAN": 2.33}, {"member": "50%: a vacancy of O, 2.4 Å into the amorphous InGaZnO₄ from interface 1, amorphous InGaZnO₄ under amorphous Al₂O₃ (at O74, which was bonded to two Ga and one Zn), from the valence edge of amorphous InGaZnO₄", "note": "In r²SCAN charge +2 lies 0.78 eV lower, by its relaxation alone, once the defect has moved to a site nearby, which isn't counted here. A cell of twice the area moves HSE06's energy of charge +2 by +0.18 eV, so the values aren't converged to better than that.", "HSE06": 1.53, "HISS": 1.29, "r²SCAN": 2.6}, {"member": "75%: a vacancy of O, 2.6 Å into the amorphous In₃GaZn₂O₈ from interface 1, amorphous In₃GaZn₂O₈ under amorphous Al₂O₃ (at O74, which was bonded to three In and one Zn), from the valence edge of amorphous In₃GaZn₂O₈", "note": "In HSE06's charge +2 every held start rebonded, so that the defect left the site at which it was made, or spread into the glass. A level to a charge that stayed includes that rearrangement, which needn't be undone when the carrier returns. A cell of twice the area moves HSE06's energy of charge +2 by +0.24 eV, so the values aren't converged to better than that.", "HSE06": 1.35, "HISS": 1.04, "r²SCAN": 2.51}], "agreement": {"margin": 0.05, "all methods": {"on_each_member's_sign": {"agree": 3, "disagree": 0}, "on_each_pair's_order": {"agree": 1, "disagree": 1, "too_close_to_tell": 1}}, "HISS against HSE06": {"on_each_member's_sign": {"agree": 3, "disagree": 0}, "on_each_pair's_order": {"agree": 1, "disagree": 0, "too_close_to_tell": 2}, "mean_difference": -0.21, "mean_absolute_difference_as_percent_of_the_mean_size": 15.0, "mean_absolute_difference_in_changes_between_members_as_percent_of_their_mean_size": 109.5}, "r²SCAN against HSE06": {"on_each_member's_sign": {"agree": 3, "disagree": 0}, "on_each_pair's_order": {"agree": 2, "disagree": 0, "too_close_to_tell": 1}, "mean_difference": 1.08, "mean_absolute_difference_as_percent_of_the_mean_size": 77.1, "mean_absolute_difference_in_changes_between_members_as_percent_of_their_mean_size": 71.4}}}, {"quantity": "the formation energy of charge 0, in eV, with atoms exchanged with their elements", "methods_and_checks": ["Plane-wave PAW DFT, with waves that fade out about a cutoff of 510 eV and end at 561, the one k-point (¼, ¼, ¼) and 0.01 eV of Gaussian smearing. The meta-GGA r²SCAN and the screened hybrid HSE06 each relaxed all the atoms, at a fixed lattice. Each cell is a periodic stack of 200 to 350 atoms or so, and a charge's images are corrected for in a model of layered dielectrics. Each charge has the lowest form that a search found near that site with the charge kept at the defect. Where a level lies outside the stack's gap, one of its charges is only metastable, and may lie several eV over a form that gives its carrier to the bands. A layer's band edges are calculated apart, in the same functional on a k-mesh, and lined up by the potential at its inner atoms. They are the bulk material's, and lack a thin layer's confinement, though a monolayer's are those of the lone sheet. A crystal's have r²SCAN's shift from spin–orbit coupling, which nothing else has, and a glass's lie in the tails of its bands. Against 10 measured levels of dangling bonds at Si and SiC under SiO₂, HSE06 was 0.58 eV off on average (28% of the gap). That failed our check, as it did no better between like cases than predicting no change. On Si its +1/0 levels were on average 0.31 eV too low (28%), and its 0/−1 levels 0.13 eV too high (12%). On SiC those of a C adatom over a second-layer C, which may not be the measured centre, were 2.01 eV too high (62%). Against 46 measured levels of main-group defects in bulk crystals, placed in the middle of such stacks' channels, HSE06 gave a value for 43, and was 0.13 eV off on average (7% of the gap). That missed our marks, but beat predicting no change between like cases. Against 24 measured levels of transition metals placed likewise, HSE06 was 0.18 eV off on average (13% of the gap). That passed our check. Against 9 measured levels in insulators, which are less surely assigned, HSE06 gave a value for 7, and was 0.54 eV off on average (8% of the insulator's calculated gap), mostly too low. That missed our marks, but beat predicting no change between like cases. Against 36 measured valence offsets at insulators, HSE06 was 0.73 eV off on average (36% of their size), mostly too low. That missed our marks, but beat predicting no change between like cases. HSE06's isotropic hyperfine couplings were a median of 22% from 9 measured ones. That missed our marks, but beat predicting no change between like cases. No vacancy was annealed. An ionic glass can close up around an ionised one, so charge +2 may reach lower forms, which would raise its levels. In two bulk cells of amorphous IGZO, anneals gained 0.5 to 0.9 eV, though much of that may have been the glass's own ageing."], "members": [{"member": "25%: a vacancy of O, 2.6 Å into the amorphous InGa₃Zn₂O₈ from interface 1, amorphous InGa₃Zn₂O₈ under amorphous Al₂O₃ (at O74, which was bonded to two Zn and one Ga), from the valence edge of amorphous InGa₃Zn₂O₈", "note": "In charge +2 and +1 the atoms ended in different forms in HSE06 and r²SCAN, so part of their difference is one of structure. In HSE06's charge +2 the stack has rebonded well beyond the defect, and an atom over 5 Å away has moved by over 1 Å. Its energy and levels include that rearrangement. In a cell of twice the area, charge +2 relaxed to other bonds, which is part of its change there.", "HSE06": 3.31, "HISS": 3.78, "r²SCAN": 3.45}, {"member": "50%: a vacancy of O, 2.4 Å into the amorphous InGaZnO₄ from interface 1, amorphous InGaZnO₄ under amorphous Al₂O₃ (at O74, which was bonded to two Ga and one Zn), from the valence edge of amorphous InGaZnO₄", "note": "In r²SCAN charge +2 lies 0.78 eV lower, by its relaxation alone, once the defect has moved to a site nearby, which isn't counted here. A cell of twice the area moves HSE06's energy of charge +2 by +0.18 eV, so the values aren't converged to better than that.", "HSE06": 3.89, "HISS": 4.22, "r²SCAN": 4.06}, {"member": "75%: a vacancy of O, 2.6 Å into the amorphous In₃GaZn₂O₈ from interface 1, amorphous In₃GaZn₂O₈ under amorphous Al₂O₃ (at O74, which was bonded to three In and one Zn), from the valence edge of amorphous In₃GaZn₂O₈", "note": "In HSE06's charge +2 every held start rebonded, so that the defect left the site at which it was made, or spread into the glass. A level to a charge that stayed includes that rearrangement, which needn't be undone when the carrier returns. A cell of twice the area moves HSE06's energy of charge +2 by +0.24 eV, so the values aren't converged to better than that.", "HSE06": 3.27, "HISS": 3.54, "r²SCAN": 3.55}], "agreement": {"margin": 0.05, "all methods": {"on_each_member's_sign": {"agree": 3, "disagree": 0}, "on_each_pair's_order": {"agree": 2, "disagree": 1}}, "HISS against HSE06": {"on_each_member's_sign": {"agree": 3, "disagree": 0}, "on_each_pair's_order": {"agree": 2, "disagree": 0, "too_close_to_tell": 1}, "mean_difference": 0.357, "mean_absolute_difference_as_percent_of_the_mean_size": 10.2, "mean_absolute_difference_in_changes_between_members_as_percent_of_their_mean_size": 32.3}, "r²SCAN against HSE06": {"on_each_member's_sign": {"agree": 3, "disagree": 0}, "on_each_pair's_order": {"agree": 2, "disagree": 0, "too_close_to_tell": 1}, "mean_difference": 0.197, "mean_absolute_difference_as_percent_of_the_mean_size": 5.6, "mean_absolute_difference_in_changes_between_members_as_percent_of_their_mean_size": 22.6}}}]}